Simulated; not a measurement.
{"formula": "Ce3TiO7", "space_group": "Cmcm", "property": "band gap", "method": {"name": "HSE06, without phonons or spin–orbit coupling", "program": "dft", "known_error": "We have no test on such magnets, and in our tests on 44 magnetic insulators of 3d metals HSE06 missed the measured gap by 0.7 eV on average."}, "notes": ["Coordinates of k are in the reciprocal axes of the conventional cell.", "The remaining notes are on the crystal's structure and ground state.", "r²SCAN+U can choose the wrong magnetic order, or give one to a crystal that really has none."], "caution": "The crystal's structure or ground state is in some doubt; see the notes after the results.", "values": {"band_gap_eV": 0.4, "gap_type": "direct", "valence_top_at": "zone-boundary point k = (0.5, 0.5, 0)", "conduction_bottom_at": "zone-boundary point k = (0.5, 0.5, 0)", "least_direct_gap_eV": 0.4, "sizes_of_the_largest_moments_within_atomic_spheres_μB": {"Ce": 0.93}}, "structure": {"cell": {"a": 7.572, "b": 10.681, "c": 7.589}, "sites": [["Ce", "4a", 0, 0, 0], ["Ce", "8g", 0.2332, 0.2675, 0.25], ["Ti", "4b", 0, 0.5, 0], ["O", "4c", 0, 0.1368, 0.25], ["O", "4c", 0, 0.4404, 0.25], ["O", "4c", 0, 0.8695, 0.25], ["O", "16h", 0.1956, 0.3765, 0.5288]], "relaxed_in": "r²SCAN+U (U = 1 eV on Ce and 1.4 eV on Ti)", "starting_structure": "a calculated one from the Alexandria database"}, "ground_state": {"method": "r²SCAN+U", "program": "dft", "energy_above_hull_meV_per_atom": 31, "band_gap_eV": 0.0, "magnetic_order": "ferromagnetic", "kind_of_order_is_decided_in_this_method": false}, "notes_on_the_results": {"notes": ["Both edges belong to the majority spin.", "The remaining notes are on the crystal's structure and ground state.", "The crystal's relaxation began in space group C222_1 with 22 atoms in the primitive cell, and ended within 0.03 Å of the higher symmetry of space group Cmcm.", "The magnetic order is undecided, since the lowest states are too close to rank with confidence.", "The ground state's Fermi level lies less than 0.1 eV below a gap of about 1.0 eV, with 2 holes between them for every 22 atoms.", "The crystal comes out as a metal with its U, which suits insulators: a U favours moments, and an order of charges or orbitals that would open a gap can be missed."]}, "run_times": {"this_property": ["HSE06 single point with band energies, with its SCF unconverged, 2 runs (22 atoms, 48 k-points, bands at 8 k-points, spin-polarised): 2.7 to 5.8 min each on 16 vCPUs (Intel Xeon).", "PBEsol+U single point, 2 runs (22 atoms, 8 k-points, spin-polarised): 56 s to 1.9 min each on 4 vCPUs (Intel Xeon).", "PBEsol+U search for the lowest filling of the orbitals (22 atoms, 8 k-points, spin-polarised, light settings): 11 min on 4 vCPUs (Intel Xeon).", "HSE06 single point with band energies, 2 runs (22 atoms, 48 k-points, bands at 8 k-points, spin-polarised): 26 to 34 min each on 16 vCPUs (Intel Xeon).", "Together these used 19 vCPU-hours."]}}